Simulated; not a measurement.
{"formula": "Pt4Zn3In", "space_group": "I4/mmm", "property": "Bader charges", "method": {"name": "r²SCAN, with Bader's analysis of the density", "program": "our DFT code", "known_error": "In our tests on over 100 crystals, our DFT code's and VASP's mean charges of an element differed by 0.01 e in the median, and by about 0.3 e at most, in perchlorates, where our DFT code's match a calculation with all the electrons."}, "notes": ["Sites are numbered by element in the order of the structure's list, and are given only where an element's atoms differ by 0.05 e or more.", "A Bader charge is not an oxidation state: in a salt it's usually smaller, and in an alloy it also counts how the atoms share the space.", "Our own script averages the atoms' charges, and gives any maximum of the density on a bond between two like atoms of a non-metal or metalloid to those atoms.", "Electrons between the atoms, as in an electride, count as an atom's unless the density has a maximum there.", "The values leave out spin–orbit coupling."], "structure": {"cell": {"a": 4.08, "c": 14.409}, "sites": [["Pt", "8g", 0, 0.5, 0.131], ["Zn", "2a", 0, 0, 0], ["Zn", "4e", 0, 0, 0.2491], ["In", "2b", 0, 0, 0.5]], "relaxed_in": "r²SCAN", "starting_structure": "a calculated one from the Alexandria database"}, "values": {"mean_charges_e": {"Pt": -0.72, "Zn": 0.65, "In": 0.94}, "charges_of_unlike_sites_e": {"Zn1": 0.61, "Zn2": 0.67}, "mean_basin_volumes_Å3": {"Pt": 18.8, "Zn": 10.4, "In": 13.6}}, "ground_state": {"method": "r²SCAN", "program": "our DFT code", "energy_above_hull_meV_per_atom": 37, "magnetic_order": "none"}, "run_times": {"this_property": ["Our DFT code, r²SCAN single point with Bader charges (8 atoms, 800 k-points): 22 s on 4 vCPUs (AMD EPYC)."]}}